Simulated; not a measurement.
{"formula": "Hg2CdO2(SeO4)", "space_group": "P-1", "property": "Bader charges", "method": {"name": "r²SCAN, with Bader's analysis of the density", "program": "our DFT code", "known_error": "In our tests on over 100 crystals, our DFT code's and VASP's mean charges of an element differed by 0.01 e in the median, and by about 0.3 e at most, in perchlorates, where our DFT code's match a calculation with all the electrons."}, "notes": ["Sites are numbered by element in the order of the structure's list, and are given only where an element's atoms differ by 0.05 e or more.", "A Bader charge is not an oxidation state: in a salt it's usually smaller, and in an alloy it also counts how the atoms share the space.", "Our own script averages the atoms' charges, and gives any maximum of the density on a bond between two like atoms of a non-metal or metalloid to those atoms.", "The values leave out spin–orbit coupling.", "The remaining notes are on the crystal's structure and ground state.", "The gap of an oxide of Zn, Cd, In or tetravalent Sn in r²SCAN is often half the real one."], "values": {"mean_charges_e": {"Hg": 1.05, "Cd": 1.42, "Se": 2.95, "O": -1.08}, "charges_of_unlike_sites_e": {"Hg1": 1.02, "Hg2": 1.08, "O1": -1.13, "O2": -0.97, "O3": -1.12, "O4": -1.09, "O5": -1.14, "O6": -1.01}, "mean_basin_volumes_Å3": {"Hg": 22.1, "Cd": 14.4, "Se": 8.4, "O": 14.7}}, "structure": {"cell": {"a": 6.917, "b": 7.197, "c": 7.535, "alpha": 74.8, "beta": 68.01, "gamma": 64.23}, "sites": [["Hg", "2i", 0.1555, 0.3569, 0.2951], ["Hg", "2i", 0.3421, 0.6407, 0.7048], ["Cd", "2i", 0.3336, 0.1364, 0.7119], ["Se", "2i", 0.2026, 0.8683, 0.185], ["O", "2i", 0.0595, 0.0735, 0.6707], ["O", "2i", 0.1505, 0.4784, 0.7403], ["O", "2i", 0.2249, 0.081, 0.0437], ["O", "2i", 0.2746, 0.6776, 0.0651], ["O", "2i", 0.3644, 0.793, 0.3261], ["O", "2i", 0.4493, 0.1989, 0.3628]], "relaxed_in": "r²SCAN", "starting_structure": "a measured one from the Crystallography Open Database"}, "ground_state": {"method": "r²SCAN", "program": "our DFT code", "energy_above_hull_meV_per_atom": 0, "magnetic_order": "none"}, "run_times": {"this_property": ["Our DFT code, r²SCAN single point with Bader charges (20 atoms, 150 k-points): 21 s on 16 vCPUs (AMD EPYC)."]}}